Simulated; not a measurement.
{"formula": "Mg4Ga5Al2", "space_group": "P2/m", "property": "plasma frequency and Fermi velocity", "method": {"name": "r²SCAN", "program": "The DFT code and BoltzTraP2 26.3.1", "known_error": "In our tests on 28 metals, its plasma frequencies missed the measured ones by 13% in the median and were mostly too high, most of all in the magnets Fe and FeSn, at 1.7 and 2.6 times the measured."}, "notes": ["BoltzTraP2 interpolated the bands from 5764 irreducible k-points. The sums over the Fermi surface are at 300 K, without spin–orbit coupling. The plasma frequency is Drude's, unscreened. All electrons are taken to have one mean free path λ, which isn't calculated. Correlations that make electrons heavier are left out."], "structure": {"cell": {"a": 7.162, "b": 3.015, "c": 9.332, "beta": 94.7}, "sites": [["Mg", "2m", 0.2074, 0, 0.5607], ["Mg", "2m", 0.3289, 0, 0.1005], ["Ga", "1b", 0, 0.5, 0], ["Ga", "2n", 0.0687, 0.5, 0.2923], ["Ga", "2n", 0.3069, 0.5, 0.8329], ["Al", "2n", 0.4387, 0.5, 0.3628]], "relaxed_in": "r²SCAN", "starting_structure": "a calculated one from the Alexandria database"}, "values": {"plasma_frequency_eV": 7.73, "rms_fermi_velocity_1e5_m_per_s": 10.5, "resistivity_times_mean_free_path_1e-16_ohm_m2": 9.38, "lowest_plasma_frequency_eV": 7.2, "highest_plasma_frequency_eV": 8.18, "resistivity_times_mean_free_path_along_best_axis_1e-16_ohm_m2": 8.3, "resistivity_times_mean_free_path_along_worst_axis_1e-16_ohm_m2": 10.8}, "ground_state": {"method": "r²SCAN", "program": "dft", "energy_above_hull_meV_per_atom": 78, "magnetic_order": "none"}, "notes_on_the_results": {"notes": ["The plasma frequency is 8.18 eV along b, 7.77 at 8° from the normal to the bc plane and 7.20 at 8° from c, with a root mean square of 7.73. On their own k-mesh, these sums have 0.38 states per eV and atom at the Fermi level.", "The resistivity times λ is 8.30 × 10⁻¹⁶ Ω m² along b, 9.35 normal to the bc plane and 10.8 along c, with a harmonic mean of 9.38."]}, "run_times": {"this_property": ["r²SCAN single point with band energies, 11 runs (11 atoms, 216 k-points): from 9 s (bands at 105 k-points) to 37 s (bands at 2,048 k-points) on 16 vCPUs (AMD EPYC), summing to 4.0 min.", "BoltzTraP2, band interpolation and Boltzmann transport, 4 runs (11 atoms, 8 bands): from 18 s (105 irreducible k-points) to 44 s (2,048 irreducible k-points) on 4 vCPUs (AMD EPYC), summing to 1.8 min.", "BoltzTraP2, band interpolation and Boltzmann transport (11 atoms, 8 bands, 5,764 irreducible k-points): 2.7 min on 32 vCPUs (AMD EPYC).", "Together these used 2.6 vCPU-hours."]}}